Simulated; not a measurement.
{"series": "β-hydride elimination, as the crystal changes (reaction: C(CH₃)₃* → H* + CH₂C(CH₃)₂(g); face: (001)-2×1; cover of the other sites: H; site: the two atoms of one dimer; other atom's group: H)", "what_changes": "the crystal", "about": "These values are gathered from the members' own records, and the series may have further members that aren't given here. A pair of members is compared in the methods that have both. The methods disagree on it if two put it in opposite orders, each by more than any stated margin, and it's otherwise too close to tell if one is within that margin. Signs are counted likewise. A percentage is null where the mean size is within the margin. Agreement between methods doesn't show that they're right.", "quantities": [{"quantity": "the reaction energy, in eV", "methods_and_checks": ["Plane-wave PAW DFT on slabs in the DFT code, with no zero-point terms. A learned potential proposed the structures, r²SCAN+rVV10 converged them, and any other method is a single point on those. Too few measurements were found to check this sort of step. Against 2 barriers to ethylene's leaving from ethyl groups on Si(001), with and without Ge, with zero-point terms added and the lowest of our mechanisms for each, r²SCAN+rVV10 was off by 0.06 eV on average (3% of their mean size), and too high in 1. On the same structures the error was 0.17 eV (9%) in HSE06-D3(BJ), 0.16 eV (8%) in rev-vdW-DF2, 0.59 eV (31%) in RPBE. Both references rest on desorption peaks with an assumed prefactor, and are uncertain by about 15%. RPBE has no dispersion term, so can put a state that dispersion binds, as it does a large adsorbed molecule, far too high. The methods' agreement is therefore also counted without it."], "members": [{"member": "Ge, at the two atoms of one dimer (Ge–C(CH₃)₃ and Ge–H)", "r²SCAN+rVV10": 1.38, "HSE06-D3(BJ)": 1.49, "rev-vdW-DF2": 1.26, "RPBE": 0.43, "ωB97M-V": 1.42}, {"member": "Si, at the two atoms of one dimer (Si–C(CH₃)₃ and Si–H)", "r²SCAN+rVV10": 1.35, "HSE06-D3(BJ)": 1.49, "rev-vdW-DF2": 1.26, "RPBE": 0.36, "ωB97M-V": 1.44}], "agreement": {"margin": 0.03, "all methods but RPBE": {"on_each_member's_sign": {"agree": 2, "disagree": 0}, "on_each_pair's_order": {"agree": 0, "disagree": 0, "too_close_to_tell": 1}}, "all methods": {"on_each_member's_sign": {"agree": 2, "disagree": 0}, "on_each_pair's_order": {"agree": 0, "disagree": 0, "too_close_to_tell": 1}}, "HSE06-D3(BJ) against r²SCAN+rVV10": {"on_each_member's_sign": {"agree": 2, "disagree": 0}, "on_each_pair's_order": {"agree": 0, "disagree": 0, "too_close_to_tell": 1}, "mean_difference": 0.125, "mean_absolute_difference_as_percent_of_the_mean_size": 9.2, "mean_absolute_difference_in_changes_between_members_as_percent_of_their_mean_size": null}, "rev-vdW-DF2 against r²SCAN+rVV10": {"on_each_member's_sign": {"agree": 2, "disagree": 0}, "on_each_pair's_order": {"agree": 0, "disagree": 0, "too_close_to_tell": 1}, "mean_difference": -0.105, "mean_absolute_difference_as_percent_of_the_mean_size": 7.7, "mean_absolute_difference_in_changes_between_members_as_percent_of_their_mean_size": null}, "ωB97M-V against r²SCAN+rVV10": {"on_each_member's_sign": {"agree": 2, "disagree": 0}, "on_each_pair's_order": {"agree": 0, "disagree": 0, "too_close_to_tell": 1}, "mean_difference": 0.065, "mean_absolute_difference_as_percent_of_the_mean_size": 4.8, "mean_absolute_difference_in_changes_between_members_as_percent_of_their_mean_size": null}, "RPBE against r²SCAN+rVV10": {"on_each_member's_sign": {"agree": 2, "disagree": 0}, "on_each_pair's_order": {"agree": 0, "disagree": 0, "too_close_to_tell": 1}, "mean_difference": -0.97, "mean_absolute_difference_as_percent_of_the_mean_size": 71.1, "mean_absolute_difference_in_changes_between_members_as_percent_of_their_mean_size": null}}}]}